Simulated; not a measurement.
{"formula": "Cu2MgSe2", "space_group": "R-3m", "property": "spin–orbit splittings at the band edges", "method": {"name": "r²SCAN with spin–orbit coupling", "program": "dft", "known_error": "In our tests on 11 semiconductors with no atom heavier than tellurium, r²SCAN's split-off energies were typically 5% under the measured ones (in Carrier and Wei, arXiv:cond-mat/0403409), while its gaps are usually too narrow, and its spin splittings have had only one test against measurement (Sakano et al., arXiv:1205.3005)."}, "notes": ["The bands, and so the gap, were made self-consistent with spin–orbit coupling, with no atom moved.", "The crystal has an inversion, which with time reversal keeps every level twofold, so no band's spins are split.", "The remaining notes are on the crystal's structure and ground state.", "r²SCAN puts Cu's and Ag's filled d levels too high, so such a compound's gap is typically 0.6 to 1.1 eV too narrow, and can close."], "structure": {"cell": {"a": 3.939, "c": 20.081}, "sites": [["Cu", "6c", 0, 0, 0.135], ["Mg", "3a", 0, 0, 0], ["Se", "6c", 0, 0, 0.2557]], "relaxed_in": "r²SCAN", "starting_structure": "a calculated one from the Alexandria database"}, "values": {"r²SCAN_gap_without_the_coupling_eV": 0.76, "r²SCAN_gap_with_the_coupling_eV": 0.67, "valence_top_at": "Γ", "conduction_bottom_at": "Γ", "valence_spin_splitting_meV": 0, "valence_spin_splitting_coefficient_α_eV_Å": 0, "conduction_spin_splitting_meV": 0, "conduction_spin_splitting_coefficient_α_eV_Å": 0}, "ground_state": {"method": "r²SCAN", "program": "dft", "energy_above_hull_meV_per_atom": 71, "magnetic_order": "none"}, "notes_on_the_results": {"notes": ["Without the coupling, neither edge is a threefold level that lies clear of the other bands, so no split-off energy is given."]}, "run_times": {"this_property": ["r²SCAN+SOC single point with band energies (5 atoms, 196 k-points, with a search for the band edges over many further k-points): 6 s on 16 vCPUs (AMD EPYC)."]}}